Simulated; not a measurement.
{"material": "amorphous SiO₂/largely crystalline HfO₂ with an oxide layer of 75% Nb and 25% Li", "family": "dipole layers between amorphous silica and largely crystalline hafnia", "design": {"dopant": "Li", "codopant": "Nb", "share": 75}, "added_cations_1e14_per_cm2": {"Li": 1.81, "Nb": 5.44}, "method": "Learned potentials made this structure. NEP89 quenched the two films, and PET-MAD relaxed them, and then, with every mass set to 25 u, melted the middle of the stack at 5000 K, held it at 3200 K for 4.5 ps, cooled it to 1400 K in 9 ps and then to 100 K, and relaxed it. r²SCAN at 500 eV (PAW, Γ point, dipole correction) then relaxed it for up to 12 steps, towards 0.12 eV/Å. Atoms tagged 0 stayed where the potentials put them, and those tagged 2 moved as one body. The undoped stacks' and crystalline oxides' values were calculated beforehand in the DFT code, with the same PAW files. A threshold shift is the vacuum step of a blank, which is the same stack with a layer of HfO₂, less this stack's.", "check_against_measurements": "This method missed its check: for six elements, differences between mean shifts were 0.32 V off, where 0.25 was allowed and predicting no change gives 0.44. That supports a large change's direction, and not its size. The other quantities are unchecked. No measured shift was compared for Li. No measured shift was compared for Nb.", "limits": "There is no silicon channel, gate metal or fixed charge, and the layer was put at the interface by hand. The potentials have no explicit long-range electrostatics. PET-MAD's energies favour large dipoles more than r²SCAN's do, so it probably exaggerates differences between layers. The slab's free faces can set its gap. The melt's height is fixed by an assumed volume for each oxide, which the added thickness mostly repeats.", "note": "This is one small glass. Its step scatters from glass to glass by 0.6 to 1.2 V, depending on the layer, so only the mean of many is a prediction. A state's shares are as the DFT code divides it among the atoms, and another division would give other shares.", "zero_of_the_shifts": "The blank only adds HfO₂ to HfO₂, which should shift nothing, yet its vacuum step lies 0.26 ± 0.05 V from that of the stack with no layer, for an unknown cause. So the zero of these shifts is unsure by about that much, and those from the blank were mostly more negative than the measured ones.", "threshold_shift_of_all_cells_V": {"mean": -0.38, "standard_error": 0.066, "cells": 128, "mean_from_the_stack_with_no_layer": -0.116}, "r2SCAN": {"vacuum_step_hafnia_less_silica_eV": -0.882, "slab_gap_eV": 3.305, "highest_filled_state_shares": {"Si": 0.0, "O": 0.95, "Hf": 0.05, "Nb": 0.0, "Li": 0.0}, "lowest_empty_state_shares": {"Si": 0.01, "O": 0.31, "Hf": 0.03, "Nb": 0.64, "Li": 0.0}, "threshold_shift_V": -1.092, "largest_force_left_eV_per_angstrom": 0.117, "dopants": {"Li": {"effective_coordination_number": 3.66, "oxygen_bond_angstrom": 2.014, "share_of_its_oxygens_on_Si": 0.0, "share_of_its_oxygens_on_Hf": 1.0}, "Nb": {"effective_coordination_number": 4.98, "oxygen_bond_angstrom": 1.946, "share_of_its_oxygens_on_Si": 0.3, "share_of_its_oxygens_on_Hf": 0.63}}, "Si_O_Si_bridges": 43, "oxygens_on_one_Si": 10, "O_O_bonds": 0}, "structure_from_the_learned_potentials": {"cell_angstrom": [10.5, 10.5, 29.0], "elements": "Si Si O O O Si O Si Si O O Si O O Si O O O O O O Si O O Si Si Si Si O O O Si O O O O Si O Si O O O O O Si O O O Si O O Si O Si O O Si O O O Si O Si O O O O O Si O Si O O O O Hf O Hf O Hf O O Hf O Hf Hf O O Hf O O O Hf O Hf O Hf O O O Hf O Hf O Hf Hf O Hf O O O O O O O O O O O O Hf O O O O Hf Hf O O Hf O O O Hf Hf Hf O Hf O O Hf O O O O Nb O O O O O Li O Nb O O Nb O Nb O Nb O Nb O Li O O O", "tags": "011011000100011110110110101111011001110111111100100100111010000011000100212111112222122221121212211111221112212111212121221212121222212221112211111111111111111111111111", "positions_angstrom": [[5.265, 9.789, 6.126], [7.594, 5.733, 9.155], [3.64, 9.882, 18.24], [4.364, 3.748, 6.53], [8.679, 5.272, 10.29], [1.421, 4.357, 12.593], [2.082, 4.79, 7.181], [4.171, 7.804, 8.139], [0.012, 1.104, 6.853], [3.47, 9.62, 11.833], [4.382, 6.175, 7.858], [0.307, 8.926, 5.861], [2.952, 1.602, 7.336], [7.93, 0.864, 11.718], [9.672, 8.262, 11.291], [7.949, 3.106, 13.051], [6.418, 6.044, 12.596], [5.263, 8.869, 7.503], [9.5, 2.862, 10.818], [9.765, 9.671, 12.068], [6.665, 4.502, 8.651], [4.075, 8.256, 11.25], [1.787, 2.931, 9.073], [0.81, 10.486, 5.964], [8.658, 0.033, 12.885], [8.231, 9.89, 6.098], [1.822, 7.15, 12.702], [6.789, 7.2, 11.522], [5.392, 3.384, 13.369], [1.794, 0.971, 12.409], [0.596, 0.721, 8.351], [6.281, 6.357, 14.161], [0.557, 3.284, 13.425], [3.448, 6.298, 5.49], [4.139, 8.991, 5.2], [8.289, 7.639, 11.874], [3.08, 0.619, 11.47], [6.944, 2.78, 10.541], [2.056, 1.378, 8.669], [3.158, 7.03, 11.77], [9.476, 8.265, 9.676], [1.889, 1.994, 15.463], [6.629, 6.744, 9.984], [4.743, 6.37, 14.689], [9.984, 4.302, 10.234], [4.256, 1.66, 11.79], [1.498, 8.148, 5.07], [10.365, 4.466, 8.657], [8.11, 2.447, 11.558], [6.758, 9.815, 5.439], [2.825, 8.132, 7.281], [5.868, 3.422, 9.572], [8.307, 6.558, 7.95], [2.994, 7.885, 5.673], [4.007, 8.179, 9.66], [2.741, 0.609, 9.887], [4.391, 3.261, 12.085], [8.932, 0.849, 6.49], [0.555, 7.561, 11.767], [9.318, 9.075, 5.172], [3.603, 5.219, 6.751], [0.397, 2.699, 6.742], [4.455, 2.186, 7.137], [5.073, 0.924, 6.3], [4.777, 3.977, 10.652], [0.732, 4.717, 11.163], [5.297, 2.321, 8.536], [10.45, 8.149, 7.279], [1.056, 3.74, 7.851], [5.614, 8.289, 11.756], [9.045, 8.014, 8.109], [8.076, 9.159, 7.531], [2.01, 5.661, 23.87], [1.479, 5.742, 13.406], [9.006, 5.661, 23.867], [8.706, 8.345, 19.183], [1.005, 0.212, 17.744], [3.591, 5.623, 19.8], [6.221, 6.029, 17.486], [5.541, 8.734, 18.487], [8.999, 2.852, 23.926], [2.005, 0.41, 23.876], [0.257, 1.702, 23.504], [0.261, 0.449, 21.921], [5.724, 2.064, 17.619], [9.012, 9.54, 22.407], [9.01, 0.412, 23.878], [0.256, 3.175, 22.118], [3.758, 6.951, 23.502], [0.859, 10.258, 15.009], [5.28, 1.92, 19.565], [5.507, 8.101, 23.93], [7.29, 5.493, 19.658], [5.503, 0.41, 23.863], [2.138, 8.439, 18.628], [7.265, 0.444, 21.92], [2.009, 4.288, 22.399], [2.027, 1.744, 19.809], [1.989, 4.429, 20.334], [1.878, 9.64, 20.222], [6.987, 9.734, 15.743], [6.829, 7.519, 19.576], [9.003, 4.286, 22.401], [7.244, 5.697, 21.92], [0.184, 5.375, 19.764], [3.777, 0.697, 19.83], [6.593, 1.37, 15.303], [5.501, 4.291, 22.403], [2.01, 2.853, 23.927], [8.929, 4.273, 20.263], [2.008, 8.103, 23.928], [2.337, 8.082, 13.923], [7.147, 3.433, 18.497], [10.479, 8.406, 18.149], [7.262, 8.421, 22.118], [6.314, 0.128, 17.589], [5.503, 5.659, 23.881], [9.193, 9.88, 20.252], [3.746, 0.442, 21.915], [9.234, 6.794, 20.151], [5.508, 9.532, 22.399], [5.5, 2.851, 23.927], [8.748, 5.529, 17.946], [3.759, 8.417, 22.11], [7.603, 8.336, 17.349], [3.753, 1.702, 23.496], [8.008, 6.552, 16.384], [3.755, 3.165, 22.102], [5.477, 4.858, 20.264], [7.257, 6.95, 23.504], [0.261, 8.421, 22.108], [0.262, 5.698, 21.915], [7.25, 3.171, 22.108], [0.375, 0.665, 19.696], [0.26, 6.955, 23.498], [2.009, 9.539, 22.401], [3.762, 5.694, 21.919], [4.648, 5.284, 16.628], [2.926, 3.813, 12.447], [1.684, 6.688, 19.417], [7.253, 1.704, 23.498], [9.013, 8.101, 23.93], [5.307, 9.723, 20.232], [5.185, 8.578, 16.322], [5.468, 3.521, 16.099], [0.854, 1.464, 13.944], [3.629, 10.171, 15.221], [0.295, 4.02, 18.219], [9.704, 7.568, 15.689], [8.481, 3.132, 16.12], [4.018, 7.44, 18.962], [2.135, 3.295, 18.638], [3.718, 1.717, 17.406], [3.527, 8.074, 15.424], [7.027, 7.627, 14.836], [9.404, 1.756, 18.808], [6.872, 3.074, 14.642], [7.607, 9.847, 13.844], [10.401, 9.183, 16.295], [7.157, 5.188, 14.954], [2.579, 0.487, 16.491], [3.075, 6.636, 16.499], [9.007, 3.346, 17.9], [9.535, 1.102, 13.766], [7.039, 1.761, 20.465], [3.692, 4.505, 18.153], [8.914, 10.234, 16.298], [2.049, 8.817, 16.583]]}, "structure_after_r2SCAN": {"cell_angstrom": [10.5, 10.5, 29.0], "elements": "Si Si O O O Si O Si Si O O Si O O Si O O O O O O Si O O Si Si Si Si O O O Si O O O O Si O Si O O O O O Si O O O Si O O Si O Si O O Si O O O Si O Si O O O O O Si O Si O O O O Hf O Hf O Hf O O Hf O Hf Hf O O Hf O O O Hf O Hf O Hf O O O Hf O Hf O Hf Hf O Hf O O O O O O O O O O O O Hf O O O O Hf Hf O O Hf O O O Hf Hf Hf O Hf O O Hf O O O O Nb O O O O O Li O Nb O O Nb O Nb O Nb O Nb O Li O O O", "tags": "011011000100011110110110101111011001110111111100100100111010000011000100212111112222122221121212211111221112212111212121221212121222212221112211111111111111111111111111", "positions_angstrom": [[5.265, 9.789, 6.126], [7.586, 5.735, 9.146], [3.333, 9.744, 18.138], [4.364, 3.748, 6.53], [8.647, 5.235, 10.281], [1.386, 4.342, 12.566], [2.082, 4.79, 7.181], [4.171, 7.804, 8.139], [0.012, 1.104, 6.853], [3.526, 9.631, 11.829], [4.382, 6.175, 7.858], [0.307, 8.926, 5.861], [2.952, 1.602, 7.336], [7.924, 0.77, 11.695], [9.689, 8.215, 11.268], [7.853, 3.032, 13.012], [6.347, 6.006, 12.517], [5.263, 8.869, 7.503], [9.463, 2.807, 10.792], [9.806, 9.611, 12.059], [6.665, 4.502, 8.651], [4.129, 8.272, 11.242], [1.791, 2.932, 9.068], [0.81, 10.486, 5.964], [8.687, -0.033, 12.865], [8.231, 9.89, 6.098], [1.84, 7.137, 12.611], [6.811, 7.185, 11.51], [5.288, 3.444, 13.338], [1.84, 0.954, 12.472], [0.596, 0.721, 8.351], [6.072, 6.263, 14.074], [0.553, 3.291, 13.452], [3.448, 6.298, 5.49], [4.139, 8.991, 5.2], [8.332, 7.548, 11.871], [3.09, 0.62, 11.478], [6.926, 2.691, 10.499], [2.056, 1.378, 8.669], [3.226, 7.03, 11.759], [9.452, 8.272, 9.666], [1.786, 1.956, 15.528], [6.642, 6.77, 9.96], [4.519, 6.259, 14.556], [9.94, 4.256, 10.221], [4.272, 1.67, 11.733], [1.498, 8.148, 5.07], [10.365, 4.466, 8.657], [8.077, 2.362, 11.537], [6.758, 9.815, 5.439], [2.825, 8.132, 7.281], [5.878, 3.415, 9.566], [8.307, 6.558, 7.95], [2.994, 7.885, 5.673], [4.018, 8.204, 9.653], [2.707, 0.609, 9.905], [4.356, 3.272, 12.032], [8.932, 0.849, 6.49], [0.598, 7.51, 11.639], [9.318, 9.075, 5.172], [3.603, 5.219, 6.751], [0.397, 2.699, 6.742], [4.455, 2.186, 7.137], [5.073, 0.924, 6.3], [4.79, 4.003, 10.624], [0.664, 4.689, 11.159], [5.297, 2.321, 8.536], [10.45, 8.149, 7.279], [1.056, 3.74, 7.851], [5.671, 8.314, 11.736], [9.045, 8.014, 8.109], [8.076, 9.159, 7.531], [1.691, 5.51, 23.786], [1.5, 5.742, 13.345], [8.687, 5.51, 23.783], [8.417, 8.184, 19.102], [0.721, -0.051, 17.754], [3.291, 5.487, 19.7], [5.912, 5.919, 17.392], [5.243, 8.593, 18.399], [8.68, 2.701, 23.842], [1.686, 0.26, 23.792], [-0.062, 1.552, 23.42], [-0.058, 0.298, 21.836], [5.392, 1.982, 17.683], [8.694, 9.389, 22.323], [8.692, 0.261, 23.794], [-0.063, 3.024, 22.034], [3.439, 6.8, 23.418], [0.696, 10.28, 15.089], [5.031, 1.784, 19.627], [5.188, 7.95, 23.845], [6.97, 5.372, 19.588], [5.184, 0.26, 23.779], [1.821, 8.313, 18.567], [6.947, 0.293, 21.836], [1.69, 4.138, 22.315], [1.69, 1.611, 19.778], [1.691, 4.295, 20.233], [1.591, 9.504, 20.162], [6.803, 9.648, 15.638], [6.523, 7.39, 19.484], [8.684, 4.135, 22.316], [6.925, 5.546, 21.836], [-0.11, 5.268, 19.697], [3.464, 0.586, 19.743], [6.448, 1.182, 14.951], [5.182, 4.14, 22.319], [1.691, 2.702, 23.843], [8.644, 4.125, 20.15], [1.689, 7.952, 23.844], [2.226, 8.136, 13.815], [6.847, 3.364, 18.46], [10.182, 8.194, 18.058], [6.943, 8.27, 22.033], [5.998, 0.093, 17.428], [5.184, 5.508, 23.797], [8.884, 9.719, 20.165], [3.427, 0.291, 21.831], [8.91, 6.657, 20.119], [5.19, 9.382, 22.315], [5.182, 2.7, 23.843], [8.455, 5.464, 17.879], [3.44, 8.267, 22.026], [7.297, 8.25, 17.278], [3.434, 1.551, 23.412], [7.743, 6.473, 16.318], [3.436, 3.014, 22.018], [5.16, 4.738, 20.187], [6.938, 6.8, 23.42], [-0.058, 8.27, 22.023], [-0.057, 5.548, 21.831], [6.932, 3.02, 22.024], [0.071, 0.526, 19.67], [-0.058, 6.804, 23.414], [1.691, 9.388, 22.317], [3.443, 5.544, 21.834], [4.419, 5.092, 16.49], [2.866, 3.778, 12.34], [1.393, 6.563, 19.355], [6.934, 1.554, 23.414], [8.694, 7.95, 23.846], [4.985, 9.59, 20.122], [4.927, 8.458, 16.236], [5.259, 3.293, 16.052], [0.833, 1.47, 13.965], [3.42, 10.107, 15.251], [-0.006, 3.923, 18.13], [9.425, 7.516, 15.618], [8.182, 3.018, 16.094], [3.713, 7.318, 18.866], [1.874, 3.145, 18.525], [3.396, 1.6, 17.593], [3.306, 7.922, 15.388], [6.76, 7.564, 14.752], [9.122, 1.634, 18.75], [6.744, 2.938, 14.592], [7.72, 9.684, 13.84], [10.155, 9.103, 16.259], [6.907, 5.114, 14.923], [2.34, 0.318, 16.508], [2.836, 6.438, 16.368], [8.721, 3.24, 17.9], [9.52, 1.098, 13.702], [6.749, 1.621, 20.453], [3.47, 4.373, 18.052], [8.677, 10.162, 16.342], [1.798, 8.634, 16.501]]}, "run_times": ["melt and quench of 2 cells with the learned potential PET-MAD, 64 runs (168 atoms): 2,368 to 6,025 s each on 4 vCPUs (AMD EPYC, Intel Xeon).", "r²SCAN relaxation, 128 runs (168 atoms): 86 to 1,017 s each on 16 vCPUs (AMD EPYC, Intel Xeon).", "HSE06 single point, 4 runs (168 atoms): 381 to 480 s each on 16 vCPUs (AMD EPYC)."]}